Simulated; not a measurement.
{"formula": "PdAsSe3", "space_group": "P2_1/m", "property": "optical response and colour of a metal", "method": {"name": "r²SCAN+rVV10", "program": "dft", "known_error": "In our tests on 21 metals, its reflectance near 633 nm missed the measured one by 4 percentage points in the median, but by 19 to 28 in copper, TiN and AuAl₂, and in an earlier test by 38 in VN."}, "notes": ["The spectrum is that of independent particles, without local fields or spin–orbit coupling. The free electrons' damping isn't calculated, but taken as 0.1 eV. The transitions between bands are smeared by 0.1 eV, and their lifetimes, which would smooth peaks and dips, are left out.", "A reflectance is a flat surface's at normal incidence, and the colour is that of its mirror reflection in daylight. They and ε are means over polarisations. The film is free-standing and has that mean ε, and the sunlight is AM1.5G. The sphere is far smaller than the wavelength, and a value for a range is a mean over photon energy.", "Local fields would change ε most for light polarised perpendicular to its layers.", "The lowest plasmon is taken as the first energy at which ε₁ rises through zero with an ε₂ under 2, or under 5 if that zero is sharp. The strongest peak of energy loss can lie far higher. Over 8 eV ε₁ often grazes zero, so the plasmon can be many eV wide, and another zero could have counted. Its energy hasn't been tested against measurement."], "values": {"unscreened_plasma_energy_of_free_electrons_eV": 3.12, "least_unscreened_plasma_energy_over_polarisations_eV": 2.57, "polarisation_of_plasmon_and_onset": "in the direction in which the crystal conducts best", "lowest_plasmon_eV": 19.37, "interband_onset_eV": null, "reflectance_percent": {"450 nm": 56, "550 nm": 56, "633 nm": 55, "650 nm": 54}, "permittivity_at_633_nm": {"ε1": 5.6, "ε2": 26}, "interband_ε2": {"0.5 eV": 51, "0.75 eV": 33, "1 eV": 26, "1.25 eV": 17, "1.5 eV": 19, "2 eV": 26, "3 eV": 13, "5 eV": 5.4}, "colour_CIELAB": {"L*": 79, "a*": -1, "b*": 0, "C*": 1}, "sunlight_absorbed_by_an_opaque_piece_percent": 45, "daylight_through_a_10_nm_film_percent": 19, "width_of_hyperbolic_range_eV": 0.0, "absorption_of_a_small_sphere_in_water_um2_per_um3": {"400 to 700 nm": 14, "700 to 1350 nm": 5.3}, "mean_interband_ε2_from_800_to_2500_nm": 27}, "structure": {"cell": {"a": 6.365, "b": 3.724, "c": 9.075, "beta": 90.53}, "sites": [["Pd", "2e", 0.0835, 0.25, 0.3217], ["As", "2e", 0.411, 0.25, 0.6976], ["Se", "2e", 0.0867, 0.25, 0.8344], ["Se", "2e", 0.4041, 0.25, 0.158], ["Se", "2e", 0.7816, 0.25, 0.501]], "relaxed_in": "r²SCAN+rVV10", "starting_structure": "a calculated one from the Alexandria database"}, "ground_state": {"method": "r²SCAN+rVV10", "program": "dft", "energy_above_hull_meV_per_atom": 70, "magnetic_order": "none"}, "notes_on_the_results": {"notes": ["The free electrons' plasma energy is 3.12 eV (3.5 at 36° from a, 3.3 along b and 2.6 at 36° from c). The plasmon is given for light polarised in the direction in which the crystal conducts best. That polarisation's ε₁ first rises through zero at 1.30 eV, but with an ε₂ of 16 that is too damped to count as a plasmon. The lowest zero that is sharp, or has little loss, is the plasmon at 19.37 eV.", "Up to 8 eV, the mean ε₂ of the transitions between bands has a local peak of 25 at 2.0 eV. For light polarised in the direction in which the crystal conducts best, the ε₂ of the transitions between bands is already over 1 at 0.3 eV, the lowest energy that is looked at, so no onset is given. A clear window, in which it stays under 1 just above the plasmon, is looked for only where the plasmon lies under 5 eV.", "At 633 nm, depending on the polarisation, the reflectance runs from 50 to 59%, a contrast of 10 points by the unrounded values.", "The absorption of a small sphere of it in water has no strong, clear peak between 0.5 and 5 eV, but rises to 88 μm² per μm³ by 5 eV. The sphere's plasmon needs ε₁ near −3.5 and a small ε₂.", "From 2.89 eV to 3.83 eV, ε₁ is negative for one polarisation and positive for another, and that is the widest of several such stretches. But to count as hyperbolic it has to be larger in size than ε₂ in both, and no such range is 0.05 eV wide. Within that stretch it comes nearest at 3.60 eV, where ε is −6.7 + 10i along b and 1.3 + 12i nearly perpendicular to the bc plane."]}, "run_times": {"this_property": ["r²SCAN+rVV10 single point with independent-particle optics (10 atoms, 280 k-points, 140-point k-mesh for the optics, 154 bands, k·p interpolation between the k-points): 51 s on 16 vCPUs (Intel Xeon)."]}}